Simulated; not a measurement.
{"formula": "YMg11Zn", "space_group": "C2/m", "property": "plasma frequency and Fermi velocity", "method": {"name": "r²SCAN", "program": "The DFT code and BoltzTraP2 26.3.1", "known_error": "In our tests on 28 metals, its plasma frequencies missed the measured ones by 13% in the median and were mostly too high, most of all in the magnets Fe and FeSn, at 1.7 and 2.6 times the measured."}, "notes": ["BoltzTraP2 interpolated the bands from 4599 irreducible k-points. The sums over the Fermi surface are at 300 K, without spin–orbit coupling. The plasma frequency is Drude's, unscreened. All electrons are taken to have one mean free path λ, which isn't calculated. Correlations that make electrons heavier are left out."], "values": {"plasma_frequency_eV": 4.58, "rms_fermi_velocity_1e5_m_per_s": 7.22, "resistivity_times_mean_free_path_1e-16_ohm_m2": 18.1, "lowest_plasma_frequency_eV": 4.04, "highest_plasma_frequency_eV": 5.43, "resistivity_times_mean_free_path_along_best_axis_1e-16_ohm_m2": 13.4, "resistivity_times_mean_free_path_along_worst_axis_1e-16_ohm_m2": 21.9}, "structure": {"cell": {"a": 5.727, "b": 14.347, "c": 7.638, "beta": 111.05}, "sites": [["Y", "2a", 0, 0, 0], ["Mg", "2c", 0, 0, 0.5], ["Mg", "4e", 0.25, 0.25, 0], ["Mg", "8j", 0.1001, 0.3966, 0.2157], ["Mg", "8j", 0.18, 0.1724, 0.3556], ["Zn", "2d", 0, 0.5, 0.5]], "relaxed_in": "r²SCAN", "starting_structure": "a calculated one from the Alexandria database"}, "ground_state": {"method": "r²SCAN", "program": "dft", "energy_above_hull_meV_per_atom": 23, "magnetic_order": "none"}, "notes_on_the_results": {"notes": ["The plasma frequency is 5.43 eV along a, 4.12 along b and 4.04 normal to the ab plane, with a root mean square of 4.58. On their own k-mesh, these sums have 0.35 states per eV and atom at the Fermi level.", "The resistivity times λ is 13.4 × 10⁻¹⁶ Ω m² at 2° from a and 21.9 across that direction, with a harmonic mean of 18.1."]}, "run_times": {"this_property": ["r²SCAN single point with band energies, 11 runs (13 atoms, 192 k-points): from 13 s (bands at 97 k-points) to 58 s (bands at 1,646 k-points) on 16 vCPUs (AMD EPYC), summing to 5.0 min.", "BoltzTraP2, band interpolation and Boltzmann transport, 4 runs (13 atoms, 7 bands): from 3 s (97 irreducible k-points) to 15 s (1,646 irreducible k-points) on 4 vCPUs (AMD EPYC), summing to 30 s.", "BoltzTraP2, band interpolation and Boltzmann transport (13 atoms, 7 bands, 4,599 irreducible k-points): 68 s on 32 vCPUs (AMD EPYC).", "Together these used 2.0 vCPU-hours."]}}